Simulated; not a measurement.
{"material": "amorphous Cu₂₅Nb₁₈.₈Ni₁₈.₈Ti₁₈.₈Zr₁₈.₈", "nominal_atomic_percent": {"Cu": 25.0, "Nb": 18.8, "Ni": 18.8, "Ti": 18.8, "Zr": 18.8}, "how_its_cells_were_made": "The learned potential PET-MAD-S 1.6 cooled 6 melts of about 101 atoms (starting temperature 1900 to 2200 K) at 15 to 17 K/ps, with its pressure corrected to DFT's, to 45% of their starting temperature, and then to 300 K in a few ps. VASP, in r²SCAN at one k-point, without spin, then relaxed each glass's atoms and volume at 0 K. So fast a quench leaves more disorder than a real glass has, and the composition may really crystallise or unmix.", "cell": "Number 2 of 6. One cell's values scatter about the glass's.", "atoms_in_the_cell": {"Cu": 25, "Nb": 19, "Ni": 19, "Ti": 19, "Zr": 19}, "structure": {"method": "A learned potential's quench, relaxed in r²SCAN by VASP.", "cubic_cell_side_angstrom": 11.685, "positions_angstrom": {"Cu": [[11.41, 6.78, 5.38], [0.14, 4.96, 9.4], [6.66, 5.82, 10.62], [2.1, 7.03, 5.77], [1.4, 5.81, 7.58], [2.01, 0.89, 10.33], [2.51, 4.4, 10.5], [5.64, 0.72, 0.06], [0.98, 8.24, 7.85], [2.37, 2.71, 0.73], [10.42, 4.81, 4.14], [9.12, 2.59, 10.78], [0.19, 5.36, 0.21], [7.67, 6.58, 2.78], [11.65, 2.31, 6.08], [9.79, 5.75, 1.91], [7.51, 1.69, 5.2], [7.43, 4.87, 1.04], [3.27, 0.45, 8.26], [4.14, 6.31, 10.71], [8.04, 0.37, 11.49], [7.87, 4.67, 8.48], [7.24, 11.41, 6.52], [8.31, 8.46, 5.88], [3.9, 8.76, 5.66]], "Nb": [[1.0, 1.52, 3.35], [5.05, 2.27, 7.47], [4.93, 4.01, 0.4], [7.79, 1.92, 8.01], [5.13, 2.36, 4.46], [4.99, 4.56, 8.9], [0.25, 3.7, 2.17], [0.7, 6.37, 2.78], [1.12, 4.4, 5.05], [3.39, 6.66, 3.6], [6.52, 11.56, 3.42], [8.28, 7.69, 0.33], [8.09, 7.39, 8.72], [9.69, 0.4, 9.47], [10.8, 9.25, 6.08], [2.65, 1.73, 5.73], [6.65, 2.94, 10.4], [7.87, 4.19, 3.68], [1.21, 8.93, 4.33]], "Ni": [[6.21, 6.35, 7.42], [0.17, 9.19, 2.13], [6.42, 9.59, 5.0], [11.06, 4.65, 6.74], [4.08, 9.78, 8.22], [8.73, 11.32, 2.33], [11.44, 10.44, 8.06], [9.54, 3.45, 1.37], [0.81, 9.15, 11.59], [10.8, 7.56, 0.69], [8.11, 9.82, 10.29], [4.26, 10.37, 1.25], [3.42, 8.7, 11.18], [11.65, 11.26, 10.59], [4.01, 10.97, 10.5], [8.75, 10.63, 4.74], [0.41, 11.65, 5.54], [7.36, 9.04, 2.79], [9.2, 3.24, 6.1]], "Ti": [[4.04, 2.09, 10.21], [10.56, 6.68, 7.92], [10.31, 2.98, 8.32], [2.7, 11.24, 3.88], [6.66, 4.07, 6.18], [5.32, 4.72, 3.04], [0.62, 0.84, 8.16], [8.72, 9.99, 7.98], [1.9, 10.06, 9.56], [10.94, 10.95, 3.52], [2.53, 8.43, 1.69], [2.01, 10.27, 6.6], [9.89, 10.0, 0.64], [2.81, 5.53, 1.16], [4.7, 9.36, 3.32], [2.87, 3.71, 3.23], [6.16, 8.93, 7.28], [6.73, 10.1, 0.79], [9.86, 0.48, 6.49]], "Zr": [[1.56, 7.03, 10.41], [9.41, 5.33, 10.69], [2.02, 3.3, 8.09], [6.09, 6.98, 4.83], [0.21, 2.72, 10.75], [4.74, 11.35, 5.96], [10.49, 1.08, 1.05], [5.78, 8.42, 10.13], [3.89, 4.68, 5.9], [1.68, 11.33, 0.97], [9.81, 2.01, 3.89], [6.16, 11.51, 9.22], [10.61, 8.74, 9.88], [3.7, 7.22, 7.96], [4.16, 1.24, 2.06], [7.29, 2.13, 1.74], [9.74, 8.17, 3.41], [5.41, 7.22, 1.35], [8.78, 5.89, 5.97]]}}, "density": {"method": "The volume that VASP's r²SCAN gave after the learned potential's quench.", "known_error": "Against 31 measured amorphous metals it was 3% high on average, and its root-mean-square error in a change was 9%.", "g_per_cm3": 7.4}, "resistivity": {"method": "Calculated by the Kubo–Greenwood formula, in r²SCAN without spin, by our plane-wave PAW DFT code, at 500 eV on a shifted 3×3×3 mesh. The formula's delta function is broadened to a half-width of 0.1 eV at 1/e of its height. The conductivity is averaged over the axes. The structure is VASP's relaxed one, with no thermal motion, so the temperature enters only by the Fermi function. Spin–orbit coupling, localisation beyond the cell, and a real sample's impurities, voids and surfaces are left out.", "known_error": "It narrowly missed our bar on 93 measured amorphous metals with under 40% of Mn, Fe and Co. It was about 10% low on average, and the root-mean-square error of the logarithm was 26% (32% among films), against 53% for one constant. By a split made afterwards, the 71 that are based on transition metals give 21% against 28%, with 83% of clearly different pairs in the right order, where our bar is 85%. All ten that measure over 300 µΩ cm came out at 0.4 to 0.7 of that. Only one of the 93 held nitrogen, and none was a boride or phosphide of an early transition metal.", "at_300_k_microohm_cm": 157.0, "at_other_broadenings_microohm_cm": {"0.05 eV": 161.0, "0.2 eV": 152.0, "0.4 eV": 149.0}, "notes_on_the_results": {"cautions": ["Among the checked alloys that were calculated at 100 to 200 µΩ cm, one constant did as well as this method (22%), so a small difference from another such alloy may not be real."]}}, "density_of_states": {"method": "Our sums over the same levels, in r²SCAN without spin, by our plane-wave PAW DFT code, each broadened by exp(−x²/s²) with s = 0.15 eV, and counting both spins.", "known_error": "It wasn't checked against measurements. A measured Sommerfeld coefficient is larger than the bare one, by the electrons' coupling to vibrations and spins.", "at_the_fermi_level_per_ev_and_atom": 0.9}, "run_times": ["r²SCAN ground state and Kubo–Greenwood sums in our DFT code (101 atoms): 362 s on 16 vCPUs (AMD EPYC)."]}